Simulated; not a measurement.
{"formula": "V4CoRh4", "space_group": "I4/mmm", "property": "Bader charges", "method": {"name": "r²SCAN, with Bader's analysis of the density", "program": "our DFT code", "known_error": "In our tests on over 100 crystals, our DFT code's and VASP's mean charges of an element differed by 0.01 e in the median, and by about 0.3 e at most, in perchlorates, where our DFT code's match a calculation with all the electrons."}, "notes": ["A Bader charge is not an oxidation state: in a salt it's usually smaller, and in an alloy it also counts how the atoms share the space.", "Our own script averages the atoms' charges, and gives any maximum of the density on a bond between two like atoms of a non-metal or metalloid to those atoms.", "Electrons between the atoms, as in an electride, count as an atom's unless the density has a maximum there.", "The remaining notes are on the crystal's structure and ground state.", "r²SCAN puts the magnetic metals Cr, Fe and Co too low in energy beside many of their compounds, so one that has been made can seem unstable, most of all where that element is among its competing phases.", "r²SCAN can give a metal moments that are too large, or that the real one lacks, and can choose the wrong order."], "caution": "The crystal's structure or ground state is in some doubt; see the notes after the results.", "values": {"mean_charges_e": {"V": 0.87, "Co": -0.08, "Rh": -0.85}, "mean_basin_volumes_Å3": {"V": 10.8, "Co": 11.2, "Rh": 16.2}}, "structure": {"cell": {"a": 8.038, "c": 3.68}, "sites": [["V", "8i", 0.321, 0, 0], ["Co", "2a", 0, 0, 0], ["Rh", "8h", 0.3359, 0.3359, 0]], "relaxed_in": "r²SCAN", "starting_structure": "a calculated one from the Alexandria database"}, "ground_state": {"method": "r²SCAN", "program": "our DFT code", "energy_above_hull_meV_per_atom": 104, "magnetic_order": "ferrimagnetic", "kind_of_order_is_decided_in_this_method": false}, "notes_on_the_results": {"notes": ["The remaining notes are on the crystal's structure and ground state.", "The magnetic order is undecided, since the lowest states are too close to rank with confidence."]}, "run_times": {"this_property": ["Our DFT code, r²SCAN single point with Bader charges (9 atoms, 1,280 k-points, spin-polarised): 79 s on 16 vCPUs (Intel Xeon)."]}}